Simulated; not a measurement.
{"formula": "Ag2Au4Zn5", "space_group": "P2/m", "property": "Mössbauer parameters", "of": {"nucleus": "197Au"}, "method": {"name": "r²SCAN", "program": "dft", "known_error": "Those of linear gold(I) were 11 to 38% too small, and those of square-planar gold(III) up to 1.9 mm/s off, most of all where the measured one is near zero."}, "notes": ["Spin–orbit coupling is left out, which can move the gradients at and beside Au. In our tests it moved some heavy elements' by next to nothing, and Bi's in Bi₂Se₃ by over half."], "caution": "Some of these results are doubtful; see the notes after them.", "structure": {"cell": {"a": 7.251, "b": 2.866, "c": 9.039, "beta": 105.68}, "sites": [["Ag", "2m", 0.3315, 0, 0.5976], ["Au", "2n", 0.2287, 0.5, 0.8685], ["Au", "2n", 0.2994, 0.5, 0.3101], ["Zn", "1a", 0, 0, 0], ["Zn", "2m", 0.0127, 0, 0.3545], ["Zn", "2m", 0.4306, 0, 0.1163]], "relaxed_in": "r²SCAN", "starting_structure": "a calculated one from the Alexandria database"}, "values": {"sites": {"Au1": {"isomer_shift_mm_per_s": null, "quadrupole_splitting_mm_per_s": -1.29, "Vzz_1e21_V_per_m2": -12.2, "asymmetry": 0.1, "Vzz_axis": "along b (towards a neighbouring Au)"}, "Au2": {"isomer_shift_mm_per_s": null, "quadrupole_splitting_mm_per_s": 2.6, "Vzz_1e21_V_per_m2": 22.5, "asymmetry": 0.75, "Vzz_axis": "at 78° to its shortest bond (to Zn)"}}}, "ground_state": {"method": "r²SCAN", "program": "dft", "energy_above_hull_meV_per_atom": 56, "magnetic_order": "none"}, "notes_on_the_results": {"notes": ["The parameters are for atoms at rest. Velocities are for the γ ray of 77.3 keV. The splitting has the sign of eQVzz, for the ground level's tabulated quadrupole moment Q of +547 mb (Stone, IAEA, INDC(NDS)-0833, 2021). A site's number counts its element's sites in the structure's order.", "At Au1 the isomer shift comes out as +1.77 mm/s.", "At Au1, a coarser mesh of k-points changes the quadrupole splitting by 0.07 mm/s.", "At Au2 the isomer shift comes out as +2.04 mm/s.", "By Löwdin's projections in the DFT code, Au1's d orbitals hold 9.77 electrons, and dxy + dx²−y² − (dxz + dyz)/2 − dz² is +0.01, with z along the axis of Vzz; Au2's d orbitals hold 9.79 electrons, and dxy + dx²−y² − (dxz + dyz)/2 − dz² is −0.05, with z along the axis of Vzz. These counts move charge from anions to cations, so they compare only between sites with like neighbours, and to about 0.03 electron. A positive imbalance makes Vzz more positive, but uneven p orbitals, which aren't counted, often outweigh it.", "The isomer shift is against a source in Pt, from the density at the nucleus by a straight line that is fitted to the measured shifts of 12 sites. It misses those by nearly a fifth of their range, so the shift isn't given as a value."]}, "run_times": {"this_property": ["r²SCAN single point with electric field gradients (11 atoms, 1,050 k-points): 50 s on 16 vCPUs (Intel Xeon).", "r²SCAN single point with electric field gradients on a coarser k-mesh as a check (11 atoms, 480 k-points): 45 s on 4 vCPUs (Intel Xeon).", "r²SCAN single point (11 atoms, 480 k-points): 21 s on 16 vCPUs (AMD EPYC).", "Together these used 22 vCPU-minutes."]}}